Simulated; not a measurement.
{"formula": "CaTa2N4", "space_group": "Cmcm", "property": "lattice thermal conductivity", "of": {"temperature_K": 300}, "method": {"name": "harmonic phonons by finite displacements in r²SCAN", "program": "Our DFT code for the forces and phonopy 4.13 for the interpolation, with our own scripts for the force constants and sums", "known_error": "In our tests of r²SCAN, 11 of 136 crystals with a measured structure had an imaginary mode, and in 7 crystals whose lowest mode was at 20i to 73i cm⁻¹, VASP's lay within 9 cm⁻¹ of it."}, "notes": ["The values leave out spin–orbit coupling."], "caution": "Some of these results are doubtful; see the notes after them.", "structure": {"cell": {"a": 3.086, "b": 10.281, "c": 10.485}, "sites": [["Ca", "4c", 0, 0.1107, 0.25], ["Ta", "8f", 0, 0.366, 0.0762], ["N", "4a", 0, 0, 0], ["N", "4c", 0, 0.4381, 0.25], ["N", "8f", 0, 0.258, 0.6088]], "relaxed_in": "r²SCAN", "starting_structure": "a calculated one from the Open Quantum Materials Database"}, "values": {"conductivity_W_per_m_K": null}, "ground_state": {"method": "r²SCAN", "program": "our DFT code", "energy_above_hull_meV_per_atom": 0, "magnetic_order": "none"}, "notes_on_the_results": {"notes": ["No conductivity was calculated, since the Boltzmann equation needs every phonon to be real.", "There are imaginary modes at 6 of the 14 wavevectors that were calculated. The lowest calculated mode is 131i cm⁻¹ at Γ. It has 67% of its kinetic energy on N, 18% on Ta and 15% on Ca, and moves the atoms mostly along a. N moves furthest. So the crystal would distort at 0 K, unless zero-point motion prevents it. Heat can make such a structure stable, which harmonic phonons can't show.", "The remaining notes are on the crystal's structure and ground state.", "At its size, the gap in r²SCAN is typically 20 to 40% too narrow, by our tests, and can be under half the real one."]}, "run_times": {"this_property": ["Our DFT code, r²SCAN single point (14 atoms, 320 k-points): 24 s on 4 vCPUs (AMD EPYC).", "Our DFT code, r²SCAN single point, 134 runs: from 17 s (14 atoms, 320 k-points) to 94 s (56 atoms, 80 k-points) on 16 vCPUs (AMD EPYC), summing to 2.0 h.", "Our DFT code, r²SCAN DFPT permittivity and Born charges with their ground state (14 atoms, 180 k-points, further k-points of its own for the field's response): 54 s on 16 vCPUs (AMD EPYC).", "phonopy, phonon spectrum and thermal properties from given force constants (14 atoms): 12 s on 4 vCPUs (Intel Xeon).", "phonopy, phonon density of states from given force constants (14 atoms): 5 s on 4 vCPUs (Intel Xeon).", "Together these used 32 vCPU-hours."]}}